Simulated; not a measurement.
{"formula": "BaGeSi3O9", "space_group": "P-6c2", "property": "point defect", "of": {"defect": "Si on Ge's site"}, "method": {"name": "HSE06 supercell at one k-point, with the atoms held where r²SCAN left them after a search in PBEsol, and corrected for its size", "program": "VASP 6.6.1, with our DFT code for the band gap and the permittivities, and pydefect 0.10.1 for the correction", "known_error": "This sort of defect wasn't checked systematically, but donors' levels deeper than 0.1 eV were 0.3 eV from measured ones on average, and anion vacancies' 0.5 eV; it binds localised holes less deeply than our study in r²SCAN, by up to 2 eV in the widest gaps."}, "notes": ["Charges from +2 to −2 were calculated, in a supercell of 84 atoms whose images lie 9.6 Å apart. There, at one mean-value k-point, away from Γ, VASP relaxed 14 defect structures with PBEsol, and then, with r²SCAN, the best at each charge that the defect held. A relaxation stops, often at its first step in the second functional, once it is predicted to gain under 4 meV more in the first or 8 meV in the second, and that gain is counted. One that runs out of steps may have up to 50 meV left. The size correction (after Kumagai and Oba) uses a static permittivity of 7.6 to 8.5 by axis.", "An electron that might trap itself beside it wasn't sought.", "The remaining notes are on the crystal's structure and ground state.", "The gap in r²SCAN is typically 20 to 30% too narrow, by our tests."], "caution": "Some of these results are doubtful; see the notes after them.", "values": {"stable_charges": null, "transition_levels": null}, "structure": {"cell": {"a": 6.599, "c": 9.572}, "sites": [["Ba", "2a", 0, 0, 0], ["Ge", "2c", "1/3", "2/3", 0], ["Si", "6k", 0.4529, 0.039, 0.25], ["O", "6k", 0.4075, 0.2635, 0.25], ["O", "12l", 0.1013, 0.4281, 0.1097]], "relaxed_in": "r²SCAN", "starting_structure": "a calculated one from the Materials Cloud three-dimensional crystals database, as copied in the data set Massive Atomic Diversity"}, "ground_state": {"method": "r²SCAN", "program": "our DFT code", "energy_above_hull_meV_per_atom": 0, "magnetic_order": "none"}, "notes_on_the_results": {"notes": ["VASP then ran HSE06 on two of the defect's structures and on the perfect cell, with the atoms held. Those are the states that were stable in r²SCAN or might become so, and the hybrid hasn't tested any other charge. The valence-band top is the perfect cell's highest level, moved by r²SCAN's step from its k-point to the true top, and the gap of 6.0 eV is HSE06's by our DFT code.", "Its levels in HSE06 aren't settled, since the study in r²SCAN, with self-interaction taken out, traps a hole on it, and the hybrid binds it less than that study does, and by under 0.6 eV if at all, on a structure from that study.", "Counting from the valence-band top, the study from r²SCAN's energies, in the same gap, has (+1/0) at 0.88 eV. That study's energy at a charge of +1 isn't plain r²SCAN's, whose self-interaction tends to spread a carrier. The trapped hole's energy is taken from its orbital, as calculated in the same structure without that carrier.", "These further numbers aren't settled. By HSE06's own states, at +1 and 0, (+1/0) lies 0.00 eV inside the valence band, and the charge is 0 throughout the gap."]}, "run_times": {"this_property": ["Our DFT code, r²SCAN single point (28 atoms, 48 k-points): 13 s on 4 vCPUs (AMD EPYC).", "Our DFT code, HSE06 single point with band energies (28 atoms, 18 k-points, bands at 1 k-point): 77 s on 16 vCPUs (AMD EPYC).", "Our DFT code, r²SCAN single point with band energies (28 atoms, 75 k-points, bands at 4 k-points): 19 s on 4 vCPUs (AMD EPYC).", "Our DFT code, r²SCAN DFPT Γ-point phonons, permittivity and Born charges with their ground state (28 atoms, 48 k-points, further k-points of its own for the field's response): 85 s on 16 vCPUs (AMD EPYC).", "pydefect, finite-size charge corrections, 15 runs: 2 to 4 s each on 4 vCPUs, summing to 42 s.", "Its runs, timed or not, include those on the perfect crystal, and the semilocal search for the defect's structures."]}}